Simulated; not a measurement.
{"formula": "BaAg4Zn4", "space_group": "I4/m", "property": "electric field gradients and quadrupole couplings", "method": {"name": "r²SCAN", "program": "dft", "known_error": "In our tests on 74 crystals, 83 quadrupole couplings of various elements lay typically 10% from the measured ones, and within 25% four times in five, though small ones can be far off."}, "notes": ["The gradients are for atoms at rest. Vzz is the tensor's principal value of largest size. A coupling is the size of eQVzz/h, for the isotope's tabulated quadrupole moment Q (Stone, IAEA, INDC(NDS)-0833, 2021)."], "caution": "Some of these results are doubtful; see the notes after them.", "values": {"sites": {"Ba": {"Vzz_1e21_V_per_m2": 6.89, "asymmetry": 0.0, "isotope": "137Ba", "quadrupole_coupling_size_MHz": 39.3, "highest_NQR_line_MHz": 19.7}, "Ag": {"Vzz_1e21_V_per_m2": 3.93, "asymmetry": 0.54}, "Zn": {"Vzz_1e21_V_per_m2": 7.17, "asymmetry": 0.18, "Vzz_axis": "at right angles to c", "isotope": "67Zn", "quadrupole_coupling_size_MHz": 21.1, "highest_NQR_line_MHz": 6.3}}}, "structure": {"cell": {"a": 9.192, "c": 4.515}, "sites": [["Ba", "2a", 0, 0, 0], ["Ag", "8h", 0.1205, 0.4108, 0], ["Zn", "8h", 0.2218, 0.6755, 0]], "relaxed_in": "r²SCAN", "starting_structure": "a calculated one from the Alexandria database"}, "ground_state": {"method": "r²SCAN", "program": "dft", "energy_above_hull_meV_per_atom": 67, "magnetic_order": "none"}, "notes_on_the_results": {"notes": ["At Ba and Ag, a coarser mesh of k-points may change the gradient by up to a quarter, or by 0.04 × 10²¹ V/m² where it is small."]}, "run_times": {"this_property": ["r²SCAN single point with electric field gradients, 2 runs (9 atoms): 9 s (1,029 k-points) and 29 s (2,187 k-points) on 16 vCPUs."]}}